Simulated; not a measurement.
{"formula": "K3Tl(SeO4)2", "space_group": "P-3m1", "property": "spin–orbit splittings at the band edges", "method": {"name": "r²SCAN with spin–orbit coupling", "program": "dft", "known_error": "In our tests on 11 semiconductors with no atom heavier than tellurium, r²SCAN's split-off energies were typically 5% under the measured ones (in Carrier and Wei, arXiv:cond-mat/0403409), while its gaps are usually too narrow, and its spin splittings have had only one test against measurement (Sakano et al., arXiv:1205.3005)."}, "notes": ["The bands, and so the gap, were made self-consistent with spin–orbit coupling, with no atom moved.", "The crystal has an inversion, which with time reversal keeps every level twofold, so no band's spins are split.", "The remaining notes are on the crystal's structure and ground state.", "The gap in r²SCAN is typically 20 to 30% too narrow, by our tests.", "With spin–orbit coupling a gap in r²SCAN is usually too narrow, so it needn't be nearer the real one than the gap without."], "structure": {"cell": {"a": 6.019, "c": 8.155}, "sites": [["K", "1a", 0, 0, 0], ["K", "2d", "1/3", "2/3", 0.3108], ["Tl", "1b", 0, 0, 0.5], ["Se", "2d", "1/3", "2/3", 0.803], ["O", "2d", "1/3", "2/3", 0.0029], ["O", "6i", 0.1848, 0.8152, 0.7306]], "relaxed_in": "r²SCAN", "starting_structure": "a calculated one, made by putting other elements into a structure from the Materials Project or the Crystallography Open Database and relaxing it with the learned potential PET-OMat"}, "values": {"r²SCAN_gap_without_the_coupling_eV": 3.94, "r²SCAN_gap_with_the_coupling_eV": 3.81, "valence_top_at": "H", "conduction_bottom_at": "A", "valence_spin_splitting_meV": 0, "valence_spin_splitting_coefficient_α_eV_Å": 0, "conduction_spin_splitting_meV": 0, "conduction_spin_splitting_coefficient_α_eV_Å": 0}, "ground_state": {"method": "r²SCAN", "program": "dft", "energy_above_hull_meV_per_atom": 35, "magnetic_order": "none"}, "notes_on_the_results": {"notes": ["Without the coupling, neither edge is a threefold level that lies clear of the other bands, so no split-off energy is given."]}, "run_times": {"this_property": ["r²SCAN+SOC single point with band energies (14 atoms, 36 k-points, with a search for the band edges over many further k-points): 17 s on 16 vCPUs (Intel Xeon)."]}}